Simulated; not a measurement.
{"formula": "MgNiSiO4", "space_group": "Pnma", "property": "infrared spectrum", "method": {"name": "r²SCAN+U (U = 2.4 eV on Ni), from the harmonic vibrations at Γ and the Born charges, with those charges from Berry phases, and with the electronic permittivity in HSE06", "program": "dft", "known_error": "In our tests of r²SCAN on 200 measured infrared and Raman lines of 41 crystals, half of the frequencies were within 1.6% and nine in ten within 7%, soft ones worst, but no intensity was compared with a measurement; none of those tests was on a magnet."}, "notes": ["By symmetry, the optical modes are 11Ag + 7B1g + 11B2g + 7B3g, seen in Raman spectra alone; 13B1u + 9B2u + 13B3u, seen in infrared spectra alone; and 10Au, seen in neither.", "Only a few kinds of bond are examined in naming a mode's motion, so it may also stretch others.", "The lines are at their harmonic, transverse frequencies. Stability away from Γ wasn't calculated. Intensities are areas, averaged over directions and for a mole of the formula as it's written. A relative one has the largest as 100, and is null where symmetry forbids the line. Brackets give the direction of the field that is absorbed. Only the main shares of the kinetic energy are given.", "The remaining notes are on the crystal's structure and ground state.", "In our tests on oxides of divalent Mn or Ni, the gap in r²SCAN with a U was mostly too narrow, by up to 1.8 eV.", "r²SCAN+U can choose the wrong magnetic order, or give one to a crystal that really has none."], "caution": "Some of these results are doubtful; see the notes after them.", "values": {"infrared_active_lines": 35, "strongest_line_cm-1": 860, "its_intensity_km_per_mol": 695, "total_intensity_km_per_mol": 4220, "highest_polar_longitudinal_frequency_cm-1": 1065, "lines": [{"frequency_cm-1": 111, "symmetry": "Au", "relative_intensity": null, "raman_active": false, "kinetic_energy": "O 35%, Mg 30%, Ni 18%"}, {"frequency_cm-1": 140, "symmetry": "B3g", "relative_intensity": null, "raman_active": true, "kinetic_energy": "Ni 75%, O 19%"}, {"frequency_cm-1": 144, "symmetry": "B3u (∥ a)", "relative_intensity": 0, "raman_active": false, "kinetic_energy": "O 44%, Mg 30%, Si 23%", "motion": "shifts SiO₄ groups"}, {"frequency_cm-1": 146, "symmetry": "Ag", "relative_intensity": null, "raman_active": true, "kinetic_energy": "Ni 76%, O 19%"}, {"frequency_cm-1": 171, "symmetry": "Au", "relative_intensity": null, "raman_active": false, "kinetic_energy": "Mg 44%, O 34%"}, {"frequency_cm-1": 183, "symmetry": "B2u (∥ b)", "relative_intensity": 0, "raman_active": false, "kinetic_energy": "Mg 66%, Ni 18%, O 16%"}, {"frequency_cm-1": 183, "symmetry": "B1g", "relative_intensity": null, "raman_active": true, "kinetic_energy": "Ni 68%, O 21%"}, {"frequency_cm-1": 185, "symmetry": "B2g", "relative_intensity": null, "raman_active": true, "kinetic_energy": "Ni 81%"}, {"frequency_cm-1": 195, "symmetry": "Ag", "relative_intensity": null, "raman_active": true, "kinetic_energy": "Ni 72%, O 15%"}, {"frequency_cm-1": 204, "symmetry": "B3u (∥ a)", "relative_intensity": 0, "raman_active": false, "kinetic_energy": "Ni 93%"}, {"frequency_cm-1": 207, "symmetry": "B1u (∥ c)", "relative_intensity": 0, "raman_active": false, "kinetic_energy": "Ni 85%"}, {"frequency_cm-1": 211, "symmetry": "B1u (∥ c)", "relative_intensity": 0, "raman_active": false, "kinetic_energy": "O 34%, Mg 29%, Ni 22%"}, {"frequency_cm-1": 213, "symmetry": "Au", "relative_intensity": null, "raman_active": false, "kinetic_energy": "Ni 53%, Mg 30%, O 15%"}, {"frequency_cm-1": 216, "symmetry": "B2g", "relative_intensity": null, "raman_active": true, "kinetic_energy": "Ni 54%, O 32%"}, {"frequency_cm-1": 234, "symmetry": "B2u (∥ b)", "relative_intensity": 8, "raman_active": false, "kinetic_energy": "Ni 43%, Mg 29%, O 19%"}, {"frequency_cm-1": 238, "symmetry": "B1u (∥ c)", "relative_intensity": 2, "raman_active": false, "kinetic_energy": "Ni 43%, Mg 35%, O 16%"}, {"frequency_cm-1": 251, "symmetry": "B3g", "relative_intensity": null, "raman_active": true, "kinetic_energy": "O 92%", "motion": "turns SiO₄ groups"}, {"frequency_cm-1": 263, "symmetry": "B1g", "relative_intensity": null, "raman_active": true, "kinetic_energy": "O 68%, Ni 25%"}, {"frequency_cm-1": 272, "symmetry": "Ag", "relative_intensity": null, "raman_active": true, "kinetic_energy": "O 48%, Si 27%, Ni 25%", "motion": "shifts SiO₄ groups"}, {"frequency_cm-1": 286, "symmetry": "B2u (∥ b)", "relative_intensity": 4, "raman_active": false, "kinetic_energy": "Mg 78%"}, {"frequency_cm-1": 287, "symmetry": "B3u (∥ a)", "relative_intensity": 37, "raman_active": false, "kinetic_energy": "Mg 41%, O 25%, Si 18%"}, {"frequency_cm-1": 291, "symmetry": "B2g", "relative_intensity": null, "raman_active": true, "kinetic_energy": "Ni 43%, Si 29%, O 28%"}, {"frequency_cm-1": 292, "symmetry": "Au", "relative_intensity": null, "raman_active": false, "kinetic_energy": "Mg 74%, O 16%"}, {"frequency_cm-1": 293, "symmetry": "B1g", "relative_intensity": null, "raman_active": true, "kinetic_energy": "O 72%, Si 26%"}, {"frequency_cm-1": 296, "symmetry": "B3g", "relative_intensity": null, "raman_active": true, "kinetic_energy": "O 46%, Si 37%, Ni 17%", "motion": "shifts SiO₄ groups"}, {"frequency_cm-1": 298, "symmetry": "Ag", "relative_intensity": null, "raman_active": true, "kinetic_energy": "O 54%, Si 25%, Ni 21%", "motion": "shifts SiO₄ groups"}, {"frequency_cm-1": 298, "symmetry": "B3u (∥ a)", "relative_intensity": 7, "raman_active": false, "kinetic_energy": "Ni 48%, Mg 41%"}, {"frequency_cm-1": 302, "symmetry": "B1u (∥ c)", "relative_intensity": 0, "raman_active": false, "kinetic_energy": "Mg 45%, Si 31%, O 20%"}, {"frequency_cm-1": 314, "symmetry": "B2u (∥ b)", "relative_intensity": 1, "raman_active": false, "kinetic_energy": "O 79%, Mg 20%", "motion": "turns SiO₄ groups"}, {"frequency_cm-1": 319, "symmetry": "B2g", "relative_intensity": null, "raman_active": true, "kinetic_energy": "O 58%, Si 30%", "motion": "shifts SiO₄ groups"}, {"frequency_cm-1": 320, "symmetry": "Au", "relative_intensity": null, "raman_active": false, "kinetic_energy": "O 68%, Mg 27%", "motion": "turns SiO₄ groups"}, {"frequency_cm-1": 343, "symmetry": "Ag", "relative_intensity": null, "raman_active": true, "kinetic_energy": "O 96%", "motion": "turns SiO₄ groups"}, {"frequency_cm-1": 358, "symmetry": "B2g", "relative_intensity": null, "raman_active": true, "kinetic_energy": "O 100%", "motion": "turns SiO₄ groups"}, {"frequency_cm-1": 362, "symmetry": "B1g", "relative_intensity": null, "raman_active": true, "kinetic_energy": "O 97%", "motion": "turns SiO₄ groups"}, {"frequency_cm-1": 372, "symmetry": "B3g", "relative_intensity": null, "raman_active": true, "kinetic_energy": "O 100%", "motion": "turns SiO₄ groups"}, {"frequency_cm-1": 378, "symmetry": "Au", "relative_intensity": null, "raman_active": false, "kinetic_energy": "O 92%", "motion": "turns SiO₄ groups"}, {"frequency_cm-1": 385, "symmetry": "B1u (∥ c)", "relative_intensity": 0, "raman_active": false, "kinetic_energy": "O 92%", "motion": "turns SiO₄ groups"}, {"frequency_cm-1": 392, "symmetry": "B3u (∥ a)", "relative_intensity": 3, "raman_active": false, "kinetic_energy": "O 82%, Mg 17%", "motion": "turns SiO₄ groups"}, {"frequency_cm-1": 404, "symmetry": "B1u (∥ c)", "relative_intensity": 67, "raman_active": false, "kinetic_energy": "Mg 57%, O 37%", "motion": "stretches Mg–O and Ni–O"}, {"frequency_cm-1": 406, "symmetry": "B2u (∥ b)", "relative_intensity": 28, "raman_active": false, "kinetic_energy": "O 71%, Mg 25%", "motion": "turns SiO₄ groups"}, {"frequency_cm-1": 418, "symmetry": "B1g", "relative_intensity": null, "raman_active": true, "kinetic_energy": "O 99%", "motion": "bends SiO₄ groups"}, {"frequency_cm-1": 418, "symmetry": "B3u (∥ a)", "relative_intensity": 0, "raman_active": false, "kinetic_energy": "Mg 54%, O 41%", "motion": "stretches Mg–O"}, {"frequency_cm-1": 419, "symmetry": "Ag", "relative_intensity": null, "raman_active": true, "kinetic_energy": "O 92%", "motion": "bends SiO₄ groups"}, {"frequency_cm-1": 427, "symmetry": "B2u (∥ b)", "relative_intensity": 8, "raman_active": false, "kinetic_energy": "Mg 51%, O 43%", "motion": "stretches Mg–O"}, {"frequency_cm-1": 427, "symmetry": "B2g", "relative_intensity": null, "raman_active": true, "kinetic_energy": "O 95%", "motion": "bends SiO₄ groups"}, {"frequency_cm-1": 427, "symmetry": "Au", "relative_intensity": null, "raman_active": false, "kinetic_energy": "Mg 73%, O 19%", "motion": "stretches Mg–O"}, {"frequency_cm-1": 440, "symmetry": "B3g", "relative_intensity": null, "raman_active": true, "kinetic_energy": "O 99%", "motion": "bends SiO₄ groups"}, {"frequency_cm-1": 459, "symmetry": "B1u (∥ c)", "relative_intensity": 3, "raman_active": false, "kinetic_energy": "O 67%, Mg 19%", "motion": "bends SiO₄ groups"}, {"frequency_cm-1": 465, "symmetry": "B3u (∥ a)", "relative_intensity": 22, "raman_active": false, "kinetic_energy": "Mg 55%, O 44%", "motion": "stretches Mg–O"}, {"frequency_cm-1": 475, "symmetry": "Au", "relative_intensity": null, "raman_active": false, "kinetic_energy": "O 82%", "motion": "bends SiO₄ groups"}, {"frequency_cm-1": 479, "symmetry": "B2u (∥ b)", "relative_intensity": 16, "raman_active": false, "kinetic_energy": "O 82%", "motion": "bends SiO₄ groups"}, {"frequency_cm-1": 495, "symmetry": "B3u (∥ a)", "relative_intensity": 22, "raman_active": false, "kinetic_energy": "O 60%, Mg 20%, Si 19%", "motion": "bends SiO₄ groups"}, {"frequency_cm-1": 498, "symmetry": "B2u (∥ b)", "relative_intensity": 30, "raman_active": false, "kinetic_energy": "O 80%", "motion": "bends SiO₄ groups"}, {"frequency_cm-1": 500, "symmetry": "B1u (∥ c)", "relative_intensity": 19, "raman_active": false, "kinetic_energy": "Mg 67%, O 32%", "motion": "stretches Mg–O"}, {"frequency_cm-1": 504, "symmetry": "Au", "relative_intensity": null, "raman_active": false, "kinetic_energy": "O 81%", "motion": "bends SiO₄ groups"}, {"frequency_cm-1": 518, "symmetry": "B3u (∥ a)", "relative_intensity": 7, "raman_active": false, "kinetic_energy": "O 72%, Mg 20%", "motion": "bends SiO₄ groups"}, {"frequency_cm-1": 522, "symmetry": "Ag", "relative_intensity": null, "raman_active": true, "kinetic_energy": "O 85%", "motion": "bends SiO₄ groups"}, {"frequency_cm-1": 523, "symmetry": "B1u (∥ c)", "relative_intensity": 0, "raman_active": false, "kinetic_energy": "O 79%, Mg 20%", "motion": "bends SiO₄ groups"}, {"frequency_cm-1": 558, "symmetry": "B2g", "relative_intensity": null, "raman_active": true, "kinetic_energy": "O 86%", "motion": "bends SiO₄ groups"}, {"frequency_cm-1": 574, "symmetry": "B3g", "relative_intensity": null, "raman_active": true, "kinetic_energy": "O 88%", "motion": "bends SiO₄ groups"}, {"frequency_cm-1": 576, "symmetry": "B1g", "relative_intensity": null, "raman_active": true, "kinetic_energy": "O 89%", "motion": "bends SiO₄ groups"}, {"frequency_cm-1": 597, "symmetry": "B1u (∥ c)", "relative_intensity": 20, "raman_active": false, "kinetic_energy": "O 68%, Si 27%", "motion": "bends SiO₄ groups"}, {"frequency_cm-1": 602, "symmetry": "Ag", "relative_intensity": null, "raman_active": true, "kinetic_energy": "O 75%, Si 24%", "motion": "bends SiO₄ groups"}, {"frequency_cm-1": 611, "symmetry": "B3u (∥ a)", "relative_intensity": 0, "raman_active": false, "kinetic_energy": "O 68%, Si 25%", "motion": "bends SiO₄ groups"}, {"frequency_cm-1": 619, "symmetry": "B2g", "relative_intensity": null, "raman_active": true, "kinetic_energy": "O 76%, Si 23%", "motion": "bends SiO₄ groups"}, {"frequency_cm-1": 820, "symmetry": "Ag", "relative_intensity": null, "raman_active": true, "kinetic_energy": "O 76%, Si 24%", "motion": "stretches Si–O"}, {"frequency_cm-1": 826, "symmetry": "B1u (∥ c)", "relative_intensity": 1, "raman_active": false, "kinetic_energy": "O 98%", "motion": "stretches Si–O symmetrically"}, {"frequency_cm-1": 827, "symmetry": "B3u (∥ a)", "relative_intensity": 19, "raman_active": false, "kinetic_energy": "O 93%", "motion": "stretches Si–O"}, {"frequency_cm-1": 829, "symmetry": "B2g", "relative_intensity": null, "raman_active": true, "kinetic_energy": "O 78%, Si 22%", "motion": "stretches Si–O"}, {"frequency_cm-1": 840, "symmetry": "Ag", "relative_intensity": null, "raman_active": true, "kinetic_energy": "O 83%, Si 17%", "motion": "stretches Si–O"}, {"frequency_cm-1": 846, "symmetry": "B2g", "relative_intensity": null, "raman_active": true, "kinetic_energy": "O 80%, Si 20%", "motion": "stretches Si–O"}, {"frequency_cm-1": 854, "symmetry": "B3u (∥ a)", "relative_intensity": 81, "raman_active": false, "kinetic_energy": "O 67%, Si 31%", "motion": "stretches Si–O antisymmetrically"}, {"frequency_cm-1": 860, "symmetry": "B2u (∥ b)", "relative_intensity": 100, "raman_active": false, "kinetic_energy": "O 59%, Si 40%", "motion": "stretches Si–O antisymmetrically"}, {"frequency_cm-1": 868, "symmetry": "B3g", "relative_intensity": null, "raman_active": true, "kinetic_energy": "O 56%, Si 44%", "motion": "stretches Si–O antisymmetrically"}, {"frequency_cm-1": 881, "symmetry": "Au", "relative_intensity": null, "raman_active": false, "kinetic_energy": "O 57%, Si 42%", "motion": "stretches Si–O antisymmetrically"}, {"frequency_cm-1": 890, "symmetry": "B1g", "relative_intensity": null, "raman_active": true, "kinetic_energy": "O 55%, Si 45%", "motion": "stretches Si–O antisymmetrically"}, {"frequency_cm-1": 952, "symmetry": "B1u (∥ c)", "relative_intensity": 5, "raman_active": false, "kinetic_energy": "O 58%, Si 39%", "motion": "stretches Si–O antisymmetrically"}, {"frequency_cm-1": 967, "symmetry": "Ag", "relative_intensity": null, "raman_active": true, "kinetic_energy": "O 57%, Si 43%", "motion": "stretches Si–O antisymmetrically"}, {"frequency_cm-1": 973, "symmetry": "B1u (∥ c)", "relative_intensity": 92, "raman_active": false, "kinetic_energy": "O 55%, Si 44%", "motion": "stretches Si–O antisymmetrically"}, {"frequency_cm-1": 977, "symmetry": "B2g", "relative_intensity": null, "raman_active": true, "kinetic_energy": "O 57%, Si 43%", "motion": "stretches Si–O antisymmetrically"}, {"frequency_cm-1": 981, "symmetry": "B3u (∥ a)", "relative_intensity": 0, "raman_active": false, "kinetic_energy": "O 54%, Si 45%", "motion": "stretches Si–O antisymmetrically"}]}, "structure": {"cell": {"a": 10.073, "b": 5.961, "c": 4.755}, "sites": [["Mg", "4a", 0, 0, 0], ["Ni", "4c", 0.2262, 0.25, 0.4954], ["Si", "4c", 0.405, 0.25, 0.9288], ["O", "4c", 0.0538, 0.25, 0.7208], ["O", "4c", 0.4092, 0.25, 0.2681], ["O", "8d", 0.1639, 0.5313, 0.2768]], "relaxed_in": "r²SCAN+U (U = 2.4 eV on Ni)", "starting_structure": "a calculated one from the Materials Project"}, "ground_state": {"method": "r²SCAN+U", "program": "dft", "energy_above_hull_meV_per_atom": 29, "magnetic_order": "antiferromagnetic"}, "notes_on_the_results": {"notes": ["The field's k-mesh was a little too coarse. So HSE06's response is corrected by half of the change that PBEsol+U shows from that mesh to a converged one, since HSE06's electronic permittivity changed by about that share in our tests. Uncorrected, the mean electronic permittivity is 3.10. In our tests HSE06's electronic permittivity was 5% below the measured one in MnO, and 7 to 25% below PBEsol+U's in four oxides.", "The second strongest line, at 973 cm⁻¹, is 92% as strong as the strongest, so a small error could make them change places.", "The Born charges, as means over directions and each element's atoms, are 2.05 for Mg, 2.13 for Ni, 3.06 for Si and −1.81 for O. A line's dipole needn't follow from the mean Born charges, since their principal values run from −2.45 to −1.40 for O.", "The remaining notes are on the crystal's structure and ground state.", "The crystal lies 29 meV per atom above another structure of this formula, one from OQMD in space group Pnma too but with its atoms arranged differently."]}, "run_times": {"this_property": ["r²SCAN+U finite-difference Γ-point phonons with their ground state (28 atoms, 36 k-points, spin-polarised): 27 min on 16 vCPUs (AMD EPYC).", "r²SCAN+U single point with Berry-phase polarisation, 26 runs (28 atoms, 60 k-points, spin-polarised): 2.5 to 21 min each on 4 vCPUs, summing to 3.5 h.", "HSE06 single point (28 atoms, 12 k-points, spin-polarised): 48 s on 16 vCPUs (AMD EPYC).", "HSE06 DFPT permittivity and Born charges with their ground state (28 atoms, 12 k-points, spin-polarised): 19 min on 16 vCPUs (AMD EPYC).", "PBEsol+U single point, 2 runs (28 atoms, spin-polarised): 20 s (36 k-points) and 87 s (144 k-points) on 4 vCPUs.", "PBEsol+U single point with band energies, 2 runs (28 atoms, 144 k-points, spin-polarised): 66 s (bands at 29 k-points) and 3.0 min (bands at 72 k-points) on 4 vCPUs (Intel Xeon).", "PBEsol+U DFPT permittivity and Born charges with their ground state (28 atoms, 12 k-points, spin-polarised): 4.6 min on 4 vCPUs (Intel Xeon 6975P-C).", "PBEsol+U DFPT permittivity and Born charges with their ground state (28 atoms, 36 k-points, 144-point k-mesh for the field's response in a reduced basis, spin-polarised): 4.6 min on 16 vCPUs (Intel Xeon).", "Together these used 28 vCPU-hours."]}}